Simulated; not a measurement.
{"formula": "CaSO4", "space_group": "P6_422", "property": "refractive index and optical absorption", "method": {"name": "r²SCAN by independent particles, moved to HSE06's gap, without excitons, local fields, phonons or spin–orbit coupling", "program": "dft", "known_error": "In our tests on 54 crystals with direct gaps over 1.2 eV, it missed the refractive index measured below the gap by 3% on average, while Abbe numbers were about a quarter too high, and absorption near the edge was often only half the measured."}, "notes": ["The onsets share the error of HSE06's gap. In our tests on 19 crystals other than halides to which it gave over 6 eV, HSE06 missed the measured gap, mostly an edge of absorption, by 0.65 eV on average, and was usually too narrow.", "The remaining notes are on the crystal's structure and ground state.", "A real form can lie above another if it is made at high pressure or temperature. DFT can also misrank two forms, as r²SCAN puts rutile above anatase, and hcp Co above bcc.", "The gap in r²SCAN is typically 20 to 30% too narrow, by our tests."], "values": {"refractive_index_at_long_wavelengths": 1.55, "electronic_permittivity": 2.41, "refractive_index_at_589_nm": 1.56, "refractive_index_at_589_nm_by_polarisation": {"across c": 1.55, "along c": 1.59}, "birefringence_at_long_wavelengths": 0.036, "birefringence_at_589_nm": 0.038, "abbe_number": 77, "onset_of_direct_absorption_at_1_per_μm_eV": 8.51, "onset_above_band_gap_eV": 0.9, "onset_of_direct_absorption_at_10_per_μm_eV": 8.98, "direct_absorption_at_589_nm_per_μm": 0, "efficiency_of_an_ideal_solar_cell_0.5_μm_thick_by_direct_absorption_percent": 0.0}, "measured": ["Measured on CaSO4 (anhydrite, Cmcm): electronic permittivity 2.5 (polycrystal, at optical frequencies).", "Measured on CaSO4 (anhydrite, Cmcm): electronic permittivity 2.5 (polycrystal, optical frequencies).", "Measured: refractive index 1.505 (soluble anhydrite).", "Measured: refractive index 1.505 (γ (soluble anhydrite), hexagonal, at 589 nm, in the basal plane, may retain under 0.05 H2O).", "Measured: refractive index 1.548 (γ (soluble anhydrite), hexagonal, at 589 nm, along c, may retain under 0.05 H2O).", "Measured: refractive index 1.505 (γ, at 589 nm, in the basal plane).", "Measured: refractive index 1.548 (γ, at 589 nm, along c).", "Measured on CaSO4 (anhydrite, Cmcm): size of the birefringence 0.045 (at 589 nm).", "Measured on CaSO4 (anhydrite, Cmcm): size of the birefringence 0.044 (at 589 nm, gamma minus alpha)."], "structure": {"cell": {"a": 6.987, "c": 6.28}, "sites": [["Ca", "3c", 0.5, 0, 0], ["S", "3d", 0.5, 0, 0.5], ["O", "12k", 0.1363, 0.4472, 0.6917]], "relaxed_in": "r²SCAN", "starting_structure": "a measured one from the Crystallography Open Database"}, "ground_state": {"method": "r²SCAN", "program": "dft", "energy_above_hull_meV_per_atom": 13, "magnetic_order": "none"}, "notes_on_the_results": {"notes": ["Every transition is moved up by 1.06 eV, which makes the least direct gap 7.60 eV, as in HSE06. That is also its band gap.", "The transition across r²SCAN's least direct gap, at Γ, is weak: its Kane energy 2|p|²/m is 0.01 eV, as a mean over polarisations (0.00 across c and 0.04 along c). The first transition at that point whose mean Kane energy is 1 eV or more lies 1.73 eV higher.", "Direct absorption that is under 1 per μm, but can still matter in a thick piece, begins at the least direct gap of 7.60 eV.", "Some polarisation reaches 1 per μm at 8.39 eV, and at 8.56 eV all of them do, a spread of 0.17 eV. By axis, it is first reached at 8.56 eV across c and 8.39 eV along c.", "Up to 15 eV, the mean ε₂, smoothed, has peaks of 2.7 at 10.0 eV and 4.0 at 11.7 eV.", "The remaining notes are on the crystal's structure and ground state.", "The crystal's relaxation began in space group C222 with 18 atoms in the primitive cell, and ended within 0.03 Å of the higher symmetry of space group P6_422.", "The crystal lies 13 meV per atom above another structure of this formula, a measured one (COD 9017811) in space group Cmcm."]}, "run_times": {"this_property": ["HSE06 single point with band energies (18 atoms, 3×3×3 k-mesh, bands at 2 k-points): 24 s on 16 vCPUs (AMD EPYC).", "r²SCAN single point with independent-particle optics, 2 runs (18 atoms, 80 k-points): 15 s (1 k-point for the optics, 57 empty bands) and 8.9 min (79 empty bands) on 4 vCPUs (Intel Xeon).", "Together these used 43 vCPU-minutes."]}}